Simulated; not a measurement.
{"material": "amorphous SiO₂/largely crystalline HfO₂ with an oxide layer of 50% Ba and 50% Mg", "family": "dipole layers between amorphous silica and largely crystalline hafnia", "design": {"dopant": "Ba", "codopant": "Mg", "share": 50}, "added_cations_1e14_per_cm2": {"Ba": 3.63, "Mg": 3.63}, "method": "Learned potentials made this structure. NEP89 quenched the two films, and PET-MAD relaxed them, and then, with every mass set to 25 u, melted the middle of the stack at 5000 K, held it at 3200 K for 4.5 ps, cooled it to 1400 K in 9 ps and then to 100 K, and relaxed it. r²SCAN at 500 eV (PAW, Γ point, dipole correction) then relaxed it for up to 12 steps, towards 0.12 eV/Å. Atoms tagged 0 stayed where the potentials put them, and those tagged 2 moved as one body. The undoped stacks' and crystalline oxides' values were calculated beforehand in the DFT code, with the same PAW files. A threshold shift is the vacuum step of a blank, which is the same stack with a layer of HfO₂, less this stack's.", "check_against_measurements": "This method missed its check: for six elements, differences between mean shifts were 0.32 V off, where 0.25 was allowed and predicting no change gives 0.44. That supports a large change's direction, and not its size. The other quantities are unchecked. No measured shift was compared for Ba.", "limits": "There is no silicon channel, gate metal or fixed charge, and the layer was put at the interface by hand. The potentials have no explicit long-range electrostatics. PET-MAD's energies favour large dipoles more than r²SCAN's do, so it probably exaggerates differences between layers. The slab's free faces can set its gap. The melt's height is fixed by an assumed volume for each oxide, which the added thickness mostly repeats.", "note": "This is one small glass. Its step scatters from glass to glass by 0.6 to 1.2 V, depending on the layer, so only the mean of many is a prediction. A state's shares are as the DFT code divides it among the atoms, and another division would give other shares.", "zero_of_the_shifts": "The blank only adds HfO₂ to HfO₂, which should shift nothing, yet its vacuum step lies 0.26 ± 0.05 V from that of the stack with no layer, for an unknown cause. So the zero of these shifts is unsure by about that much, and those from the blank were mostly more negative than the measured ones.", "threshold_shift_of_all_cells_V": {"mean": -0.983, "standard_error": 0.074, "cells": 128, "mean_from_the_stack_with_no_layer": -0.718}, "r2SCAN": {"vacuum_step_hafnia_less_silica_eV": 0.123, "slab_gap_eV": 3.598, "highest_filled_state_shares": {"Si": 0.0, "O": 0.95, "Hf": 0.05, "Mg": 0.0, "Ba": 0.0}, "lowest_empty_state_shares": {"Si": 0.05, "O": 0.5, "Hf": 0.05, "Mg": 0.02, "Ba": 0.39}, "threshold_shift_V": -2.036, "largest_force_left_eV_per_angstrom": 0.1, "dopants": {"Ba": {"effective_coordination_number": 4.94, "oxygen_bond_angstrom": 2.675, "share_of_its_oxygens_on_Si": 0.55, "share_of_its_oxygens_on_Hf": 0.5}, "Mg": {"effective_coordination_number": 3.95, "oxygen_bond_angstrom": 2.001, "share_of_its_oxygens_on_Si": 0.62, "share_of_its_oxygens_on_Hf": 0.38}}, "Si_O_Si_bridges": 43, "oxygens_on_one_Si": 10, "O_O_bonds": 0}, "structure_from_the_learned_potentials": {"cell_angstrom": [10.5, 10.5, 29.0], "elements": "Si Si O O O O Si Si O Si Si Si O O Si O O O O O Si Si Si O Si Si O O Si Si O Si O O O O O Si Si O O O O O O O O O O O Si O Si O O O Si O O O Si O O O O O O O O Si Si O O O O O O O O Hf Hf O Hf Hf O O Hf O O Hf Hf O O O Hf O O O O O O O Hf O O Hf Hf Hf Hf O O Hf Hf O O O Hf Hf O O O O O O Hf O O Hf Hf O O O O Hf O O Hf O O O Hf O Hf O O Mg Mg Ba Ba Ba O Ba O O O O Mg O O Mg", "tags": "0101000101110111110101010110000011101111000110111011010110100001100110101222221122222221122112121212111111122221122122211121221212122111112211111111111111111111", "positions_angstrom": [[0.085, 1.847, 6.333], [1.062, 8.135, 9.329], [5.733, 1.923, 8.995], [1.043, 2.345, 11.018], [9.48, 2.924, 5.702], [9.494, 8.159, 6.273], [8.336, 3.964, 6.328], [0.058, 0.176, 13.112], [6.788, 7.422, 6.043], [2.673, 2.212, 10.911], [6.894, 2.138, 10.146], [2.476, 9.922, 11.431], [6.843, 3.628, 5.754], [3.408, 6.472, 11.921], [4.386, 7.637, 11.485], [4.199, 4.324, 14.136], [5.829, 7.453, 12.267], [0.042, 0.571, 14.631], [8.656, 5.58, 6.224], [8.381, 7.295, 12.992], [0.212, 9.227, 6.624], [0.204, 3.745, 11.208], [4.4, 2.756, 8.6], [9.293, 3.985, 12.113], [8.275, 7.118, 6.705], [8.788, 7.193, 9.767], [1.451, 8.948, 10.669], [4.267, 8.167, 5.261], [3.259, 9.254, 6.012], [3.869, 7.798, 8.38], [1.657, 8.867, 5.9], [5.261, 3.991, 6.015], [7.037, 5.127, 12.818], [8.219, 5.943, 10.592], [10.102, 9.096, 12.793], [4.216, 2.88, 5.39], [3.746, 9.096, 12.01], [7.779, 0.89, 12.768], [6.841, 6.705, 13.297], [3.437, 3.192, 9.822], [1.594, 2.156, 5.784], [10.28, 0.24, 6.137], [2.362, 7.375, 8.808], [4.635, 7.85, 9.848], [3.351, 2.653, 12.274], [8.092, 7.309, 8.325], [8.348, 1.684, 9.565], [2.99, 0.658, 10.521], [6.979, 3.698, 10.599], [3.715, 9.208, 7.582], [7.909, 4.658, 11.51], [8.502, 8.538, 10.648], [5.203, 6.975, 5.94], [1.692, 4.575, 15.104], [8.313, 3.641, 7.909], [7.53, 9.768, 12.806], [8.605, 8.716, 12.249], [0.012, 2.103, 7.934], [10.404, 7.056, 9.679], [4.516, 6.73, 7.38], [3.172, 1.799, 6.061], [5.078, 5.465, 5.315], [3.427, 1.845, 7.672], [3.782, 5.759, 16.295], [10.014, 3.867, 9.743], [3.462, 0.288, 5.504], [4.916, 3.97, 7.627], [7.41, 1.481, 14.209], [6.732, 1.378, 11.588], [9.313, 2.744, 8.802], [3.299, 4.426, 15.501], [0.502, 9.185, 8.242], [0.043, 7.823, 18.031], [4.291, 4.267, 21.926], [1.814, 2.511, 23.684], [4.623, 6.016, 23.737], [9.873, 2.509, 23.738], [1.814, 6.014, 23.684], [0.033, 0.691, 17.957], [9.406, 6.028, 18.343], [3.18, 9.513, 22.21], [7.063, 9.515, 23.682], [5.768, 7.762, 23.312], [0.517, 4.258, 23.313], [4.291, 0.764, 21.927], [1.763, 7.764, 21.725], [0.516, 7.76, 23.312], [5.27, 7.847, 18.07], [0.357, 9.53, 19.827], [0.519, 0.759, 23.313], [8.431, 9.512, 22.21], [9.256, 2.727, 16.275], [8.021, 0.831, 18.034], [9.543, 0.761, 21.926], [4.104, 2.57, 18.287], [7.013, 7.76, 21.725], [5.626, 9.549, 19.941], [1.814, 9.512, 23.684], [9.022, 9.42, 16.264], [7.065, 6.015, 23.685], [8.146, 6.051, 20.059], [2.768, 7.944, 18.041], [6.703, 4.285, 19.62], [5.241, 0.751, 18.012], [5.59, 2.539, 19.785], [1.463, 7.778, 19.611], [1.46, 4.268, 19.637], [3.18, 6.016, 22.211], [5.766, 0.762, 23.313], [4.622, 9.512, 23.737], [7.061, 2.512, 23.682], [4.173, 9.531, 18.556], [9.283, 9.516, 18.356], [9.874, 6.01, 23.735], [1.763, 4.263, 21.727], [5.594, 6.013, 19.788], [8.43, 2.51, 22.212], [8.43, 6.01, 22.21], [4.62, 2.516, 23.739], [8.111, 9.491, 20.012], [2.732, 0.548, 17.978], [0.358, 6.026, 19.814], [9.541, 4.258, 21.927], [0.368, 2.492, 19.767], [3.18, 2.515, 22.21], [7.013, 0.762, 21.726], [2.898, 9.528, 20.119], [5.765, 4.264, 23.314], [9.357, 2.505, 18.33], [7.01, 4.264, 21.728], [8.076, 4.304, 18.154], [1.763, 0.765, 21.726], [9.541, 7.761, 21.923], [6.7, 7.734, 19.607], [1.643, 0.101, 12.67], [2.889, 6.12, 20.032], [6.7, 0.823, 19.581], [2.905, 2.406, 20.006], [4.292, 7.764, 21.924], [9.873, 9.51, 23.737], [1.464, 0.752, 19.581], [0.116, 4.285, 18.021], [4.09, 6.064, 18.28], [7.988, 7.65, 18.02], [3.706, 2.942, 16.207], [8.855, 0.876, 15.701], [8.183, 7.634, 16.015], [6.955, 4.307, 15.787], [4.611, 1.676, 14.124], [0.597, 6.417, 13.481], [9.355, 5.938, 16.136], [1.302, 9.549, 16.262], [8.125, 2.498, 20.052], [6.714, 6.845, 14.868], [5.381, 4.263, 17.976], [2.854, 4.286, 18.273], [3.258, 4.622, 12.439], [1.26, 4.764, 11.822], [9.372, 1.025, 12.334], [0.02, 4.238, 16.079]]}, "structure_after_r2SCAN": {"cell_angstrom": [10.5, 10.5, 29.0], "elements": "Si Si O O O O Si Si O Si Si Si O O Si O O O O O Si Si Si O Si Si O O Si Si O Si O O O O O Si Si O O O O O O O O O O O Si O Si O O O Si O O O Si O O O O O O O O Si Si O O O O O O O O Hf Hf O Hf Hf O O Hf O O Hf Hf O O O Hf O O O O O O O Hf O O Hf Hf Hf Hf O O Hf Hf O O O Hf Hf O O O O O O Hf O O Hf Hf O O O O Hf O O Hf O O O Hf O Hf O O Mg Mg Ba Ba Ba O Ba O O O O Mg O O Mg", "tags": "0101000101110111110101010110000011101111000110111011010110100001100110101222221122222221122112121212111111122221122122211121221212122111112211111111111111111111", "positions_angstrom": [[0.085, 1.847, 6.333], [1.042, 8.111, 9.325], [5.733, 1.923, 8.995], [1.018, 2.382, 11.064], [9.48, 2.924, 5.702], [9.494, 8.159, 6.273], [8.336, 3.964, 6.328], [-0.042, 0.211, 13.125], [6.788, 7.422, 6.043], [2.644, 2.21, 10.912], [6.895, 2.105, 10.13], [2.387, 9.912, 11.442], [6.843, 3.628, 5.754], [3.45, 6.447, 11.782], [4.372, 7.666, 11.426], [3.89, 4.397, 14.177], [5.826, 7.506, 12.172], [-0.107, 0.718, 14.613], [8.656, 5.58, 6.224], [8.325, 7.264, 12.995], [0.212, 9.227, 6.624], [0.171, 3.782, 11.227], [4.4, 2.756, 8.6], [9.254, 4.01, 12.124], [8.275, 7.118, 6.705], [8.786, 7.17, 9.771], [1.368, 8.925, 10.68], [4.267, 8.167, 5.261], [3.259, 9.254, 6.012], [3.869, 7.798, 8.38], [1.657, 8.867, 5.9], [5.261, 3.991, 6.015], [6.947, 5.141, 12.795], [8.182, 5.921, 10.571], [10.034, 9.1, 12.908], [4.216, 2.88, 5.39], [3.666, 9.081, 11.987], [7.666, 0.839, 12.725], [6.757, 6.73, 13.245], [3.41, 3.172, 9.803], [1.594, 2.156, 5.784], [10.28, 0.24, 6.137], [2.362, 7.375, 8.808], [4.655, 7.917, 9.807], [3.353, 2.666, 12.249], [8.092, 7.309, 8.325], [8.349, 1.67, 9.534], [2.887, 0.645, 10.522], [6.971, 3.651, 10.627], [3.715, 9.208, 7.582], [7.862, 4.659, 11.52], [8.559, 8.512, 10.675], [5.203, 6.975, 5.94], [1.355, 4.602, 15.165], [8.313, 3.641, 7.909], [7.469, 9.717, 12.818], [8.575, 8.695, 12.28], [0.012, 2.103, 7.934], [10.395, 7.007, 9.62], [4.516, 6.73, 7.38], [3.172, 1.799, 6.061], [5.078, 5.465, 5.315], [3.427, 1.845, 7.672], [3.425, 5.855, 16.286], [10.001, 3.864, 9.75], [3.462, 0.288, 5.504], [4.916, 3.97, 7.627], [7.239, 1.492, 14.116], [6.671, 1.259, 11.493], [9.313, 2.744, 8.802], [2.968, 4.494, 15.527], [0.502, 9.185, 8.242], [-0.383, 7.943, 18.029], [3.792, 4.406, 21.923], [1.316, 2.651, 23.681], [4.125, 6.156, 23.734], [9.375, 2.649, 23.735], [1.316, 6.153, 23.681], [-0.392, 0.837, 17.93], [8.977, 6.156, 18.355], [2.682, 9.653, 22.208], [6.565, 9.654, 23.679], [5.27, 7.902, 23.309], [0.018, 4.398, 23.31], [3.792, 0.904, 21.924], [1.265, 7.904, 21.722], [0.018, 7.899, 23.309], [4.835, 7.978, 18.061], [-0.112, 9.669, 19.797], [0.021, 0.899, 23.31], [7.933, 9.652, 22.207], [8.849, 2.856, 16.273], [7.593, 0.94, 18.042], [9.045, 0.9, 21.923], [3.665, 2.683, 18.315], [6.515, 7.899, 21.722], [5.16, 9.674, 19.956], [1.316, 9.651, 23.681], [8.728, 9.556, 16.222], [6.566, 6.154, 23.682], [7.679, 6.199, 20.041], [2.331, 8.062, 18.045], [6.253, 4.408, 19.619], [4.818, 0.863, 18.004], [5.124, 2.653, 19.795], [1.007, 7.903, 19.612], [1.02, 4.394, 19.634], [2.681, 6.155, 22.208], [5.268, 0.902, 23.31], [4.124, 9.652, 23.734], [6.563, 2.651, 23.679], [3.733, 9.655, 18.577], [8.848, 9.662, 18.346], [9.376, 6.15, 23.732], [1.265, 4.402, 21.724], [5.136, 6.146, 19.783], [7.932, 2.649, 22.209], [7.932, 6.15, 22.207], [4.122, 2.656, 23.736], [7.646, 9.614, 19.993], [2.304, 0.686, 17.985], [-0.103, 6.155, 19.826], [9.042, 4.398, 21.924], [-0.106, 2.618, 19.779], [2.682, 2.654, 22.207], [6.515, 0.901, 21.723], [2.42, 9.66, 20.111], [5.267, 4.403, 23.311], [8.911, 2.628, 18.341], [6.512, 4.404, 21.725], [7.642, 4.441, 18.152], [1.265, 0.904, 21.723], [9.043, 7.901, 21.92], [6.261, 7.866, 19.589], [1.548, 0.092, 12.682], [2.417, 6.238, 20.015], [6.251, 0.939, 19.581], [2.425, 2.549, 20.0], [3.794, 7.904, 21.921], [9.375, 9.65, 23.734], [1.004, 0.89, 19.576], [-0.32, 4.406, 18.046], [3.656, 6.181, 18.295], [7.562, 7.79, 17.979], [3.387, 3.022, 16.219], [8.644, 1.003, 15.651], [7.904, 7.765, 15.987], [6.578, 4.464, 15.825], [4.428, 1.758, 14.251], [0.433, 6.403, 13.612], [9.028, 6.054, 16.127], [0.94, 9.602, 16.308], [7.65, 2.634, 20.037], [6.505, 6.934, 14.792], [4.948, 4.381, 17.996], [2.408, 4.401, 18.246], [3.181, 4.654, 12.38], [1.202, 4.832, 11.827], [9.266, 0.986, 12.28], [-0.351, 4.33, 16.121]]}, "run_times": ["melt and quench of 2 cells with the learned potential PET-MAD, 64 runs (160 atoms): 2,010 to 4,848 s each on 4 vCPUs (AMD EPYC, Intel Xeon).", "r²SCAN relaxation, 128 runs (160 atoms): 110 to 1,041 s each on 16 vCPUs (AMD EPYC, Intel Xeon).", "HSE06 single point, 4 runs (160 atoms): 398 to 559 s each on 16 vCPUs (AMD EPYC)."]}